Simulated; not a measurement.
{"formula": "Bi3Mn2O7", "space_group": "Cm", "property": "electric field gradients and quadrupole couplings", "method": {"name": "r²SCAN+U (U = 1.7 eV on Mn)", "program": "dft", "known_error": "In our tests on 74 crystals, none a known magnet or with a U, 83 quadrupole couplings lay typically 10% from the measured ones, but small ones can be far off, and in four salts with nearly degenerate d orbitals Fe's Mössbauer splittings were mostly 1.6 to 3 times too large."}, "notes": ["The gradients are for atoms at rest. Vzz is the tensor's principal value of largest size. A coupling is the size of eQVzz/h, for the isotope's tabulated quadrupole moment Q (Stone, IAEA, INDC(NDS)-0833, 2021, and for Bi arXiv:2503.19488). A site's number counts its element's sites in the structure's order. The gradients are calculated with harder PAW data than usual, which can change the gradients at elements other than Bi by about a tenth.", "Spin–orbit coupling is left out, which can move the gradients at and beside Bi. In our tests it moved some heavy elements' by next to nothing, and Bi's in Bi₂Se₃ by over half.", "The gradients are those of the magnetic state, whose order, uneven filling of the orbitals or slight distortion can give a site a gradient or an asymmetry that the structure's symmetry forbids. Where it makes a site's atoms differ, the largest is given. An NQR line leaves out the hyperfine field of that order, which would split it.", "The remaining notes are on the crystal's structure and ground state.", "In our tests on oxides, the gap in r²SCAN with a U missed measured ones by 0.5 eV on average, and was about as often too wide as too narrow.", "r²SCAN+U can choose the wrong magnetic order, or give one to a crystal that really has none."], "caution": "Some of these results are doubtful; see the notes after them.", "structure": {"cell": {"a": 5.565, "b": 21.711, "c": 5.661, "beta": 88.67}, "sites": [["Bi", "2a", 0, 0, 0], ["Bi", "2a", 0.4276, 0, 0.4891], ["Bi", "4b", 0.4421, 0.1817, 0.5949], ["Bi", "4b", 0.4886, 0.3192, 0.0051], ["Mn", "4b", 0.4529, 0.4041, 0.542], ["Mn", "4b", 0.4749, 0.0977, 0.0751], ["O", "2a", 0.3764, 0, 0.1153], ["O", "2a", 1.0434, 0, 0.5953], ["O", "4b", 0.2576, 0.4137, 0.2479], ["O", "4b", 0.1621, 0.3875, 0.7845], ["O", "4b", 0.1707, 0.0948, 0.8973], ["O", "4b", 0.2989, 0.1, 0.3864], ["O", "4b", 0.3755, 0.2058, -0.0231], ["O", "4b", 0.5374, 0.3062, 0.6272]], "relaxed_in": "r²SCAN+U (U = 1.7 eV on Mn)", "starting_structure": "a calculated one from the Materials Project"}, "values": {"sites": {"Bi1": {"Vzz_1e21_V_per_m2": -23.7, "asymmetry": 0.46, "Vzz_axis": "at 30° to its shortest bond (to O)", "isotope": "209Bi", "quadrupole_coupling_size_MHz": 242, "highest_NQR_line_MHz": 39.6}, "Bi2": {"Vzz_1e21_V_per_m2": -47.9, "asymmetry": 0.39, "Vzz_axis": "at 38° to its shortest bond (to O)", "isotope": "209Bi", "quadrupole_coupling_size_MHz": 489, "highest_NQR_line_MHz": 80.5}, "Bi3": {"Vzz_1e21_V_per_m2": -26.3, "asymmetry": 0.29, "Vzz_axis": "at 66° to its shortest bond (to O)", "isotope": "209Bi", "quadrupole_coupling_size_MHz": 268, "highest_NQR_line_MHz": 44.3}, "Bi4": {"Vzz_1e21_V_per_m2": -57.3, "asymmetry": 0.23, "Vzz_axis": "at 35° to its shortest bond (to O)", "isotope": "209Bi", "quadrupole_coupling_size_MHz": 585, "highest_NQR_line_MHz": 97.0}, "Mn1": {"Vzz_1e21_V_per_m2": 2.22, "asymmetry": 0.45, "isotope": "55Mn", "quadrupole_coupling_size_MHz": 17.7, "highest_NQR_line_MHz": 5.13}, "Mn2": {"Vzz_1e21_V_per_m2": 2.41, "asymmetry": 0.21, "isotope": "55Mn", "quadrupole_coupling_size_MHz": 19.2, "highest_NQR_line_MHz": 5.71}, "O1": {"Vzz_1e21_V_per_m2": -5.59, "asymmetry": 0.92, "isotope": "17O", "quadrupole_coupling_size_MHz": 3.46, "highest_NQR_line_MHz": 0.928}, "O2": {"Vzz_1e21_V_per_m2": 5.0, "asymmetry": 0.64, "isotope": "17O", "quadrupole_coupling_size_MHz": 3.09, "highest_NQR_line_MHz": 0.868}, "O3": {"Vzz_1e21_V_per_m2": 6.06, "asymmetry": 0.5, "isotope": "17O", "quadrupole_coupling_size_MHz": 3.75, "highest_NQR_line_MHz": 1.08}, "O4": {"Vzz_1e21_V_per_m2": -3.77, "asymmetry": 0.56, "isotope": "17O", "quadrupole_coupling_size_MHz": 2.34, "highest_NQR_line_MHz": 0.665}, "O5": {"Vzz_1e21_V_per_m2": -3.87, "asymmetry": 0.23, "isotope": "17O", "quadrupole_coupling_size_MHz": 2.4, "highest_NQR_line_MHz": 0.712}, "O6": {"Vzz_1e21_V_per_m2": -3.39, "asymmetry": 0.27, "isotope": "17O", "quadrupole_coupling_size_MHz": 2.1, "highest_NQR_line_MHz": 0.621}, "O7": {"Vzz_1e21_V_per_m2": 4.29, "asymmetry": 0.91, "isotope": "17O", "quadrupole_coupling_size_MHz": 2.65, "highest_NQR_line_MHz": 0.712}, "O8": {"Vzz_1e21_V_per_m2": 4.98, "asymmetry": 0.84, "isotope": "17O", "quadrupole_coupling_size_MHz": 3.08, "highest_NQR_line_MHz": 0.837}}}, "ground_state": {"method": "r²SCAN+U", "program": "dft", "energy_above_hull_meV_per_atom": 61, "magnetic_order": "antiferromagnetic"}, "notes_on_the_results": {"notes": ["By Löwdin's projections, Bi2's p orbital along the axis of Vzz holds 0.69 electrons, and the two across it 0.53 each on average; Bi3's p orbital along the axis of Vzz holds 0.68 electrons, and the two across it 0.55 each on average; Bi4's p orbital along the axis of Vzz holds 0.69 electrons, and the two across it 0.54 each on average. These counts move charge from anions to cations, so they compare only between sites with like neighbours, and to about 0.03 electron. In our tests an imbalance of under 0.2 electron followed the gradient poorly.", "Where the asymmetry is near 1, Vzz's sign and axis say little.", "The remaining notes are on the crystal's structure and ground state.", "The crystal's relaxation moved far from the starting structure.", "The electrons with a U may settle in several states, and this is the lowest that a search found in this cell."]}, "run_times": {"this_property": ["r²SCAN+U single point with electric field gradients (24 atoms, 135 k-points, spin-polarised, 800 eV cutoff): 3.5 min on 16 vCPUs (AMD EPYC).", "r²SCAN+U single point (24 atoms, 135 k-points, spin-polarised): 1.7 min on 16 vCPUs (AMD EPYC).", "Together these used 84 vCPU-minutes."]}}